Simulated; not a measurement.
{"formula": "Mg6InGa6", "space_group": "Immm", "property": "orbital make-up of the electronic states", "method": {"name": "r²SCAN, with Löwdin's projections of the states", "program": "our DFT code", "known_error": "In our tests on 61 crystals, our DFT code and VASP agreed within 0.05 eV on a centre and 1 point on a share nine times in ten, but another choice of orbitals often changes a share by 10 to 60% of itself, and typically moves a centre by 0.1 eV, or by 0.3 for an early metal's d and 0.7 for a metal's p."}, "notes": ["Our DFT code projects the states on free atoms' orbitals, made orthogonal by Löwdin's method, and our own script averages over energy, so counts and shares are approximate.", "A shell's centre is the mean energy of the middle 80% of its filled states, over all its element's atoms, and its marks are the means around their 10% and 90% points. Its count includes its share of the bonds, so a formally empty shell has one too.", "Energies are from the Fermi level, and states are counted down to −17 eV. A shell may have gaps between its marks, so its centre is a mean and needn't be a level. Weight in a distant band can pull a mark far out, and the centre too.", "Densities of states are of both spins, and are converged to about 5%, except beside narrow peaks and in dips. Those at the Fermi level are averaged over about 0.1 eV, so beside a steep edge they take in its tail.", "The rest of the states lies in shells that aren't named, such as most elements' outer s, or in no orbital, as between the atoms. Most metals' empty p shells aren't projected on, so their neighbours' counts and shares take in part of that weight.", "These states are calculated without spin–orbit coupling, which would split In 5p."], "values": {"filled_shells": {"In 5s": {"electrons_per_atom": 1.7, "centre_eV": -4.42, "lower_mark_eV": -7.1, "upper_mark_eV": -1.0}, "In 5p": {"electrons_per_atom": 1.9, "centre_eV": -2.93, "lower_mark_eV": -7.5, "upper_mark_eV": -0.5}, "Ga 4s": {"electrons_per_atom": 1.4, "centre_eV": -6.02, "lower_mark_eV": -9.7, "upper_mark_eV": -1.3}, "Ga 4p": {"electrons_per_atom": 2.6, "centre_eV": -3.5, "lower_mark_eV": -7.8, "upper_mark_eV": -0.7}}, "states_at_the_fermi_level_per_eV_per_atom": 0.39, "mean_states_per_eV_per_atom_in_ranges_from_the_fermi_level": {"−1.5 to 0 eV": 0.36, "−0.3 to 0 eV": 0.39, "0 to 0.3 eV": 0.38, "0 to 1.5 eV": 0.38}, "shares_at_the_fermi_level_percent": {"Ga 4p": 47, "Ga 4s": 14, "In 5p": 9, "In 5s": 3, "the rest": 28}, "states_at_the_fermi_level_per_eV_per_atom_of_its_element": {"In 5s": 0.16, "In 5p": 0.44, "Ga 4s": 0.12, "Ga 4p": 0.4}}, "structure": {"cell": {"a": 5.517, "b": 9.588, "c": 9.802}, "sites": [["Mg", "4g", 0, 0.3402, 0], ["Mg", "4h", 0, 0.3241, 0.5], ["Mg", "4i", 0, 0, 0.3476], ["In", "2a", 0, 0, 0], ["Ga", "4j", 0.5, 0, 0.2418], ["Ga", "8k", 0.25, 0.25, 0.25]], "relaxed_in": "r²SCAN", "starting_structure": "a calculated one from the Alexandria database"}, "ground_state": {"method": "r²SCAN", "program": "our DFT code", "energy_above_hull_meV_per_atom": 103, "magnetic_order": "none"}, "notes_on_the_results": {"notes": ["Within 1.5 eV of the Fermi level the density of states, per eV and atom and averaged over about 0.1 eV, is highest (0.40) at −0.10 eV. Within 1.5 eV of the Fermi level it is lowest (0.32) at −1.25 eV."]}, "run_times": {"this_property": ["Our DFT code, r²SCAN single point with density of states (13 atoms, 8×8×8 k-mesh, 14×14×14 k-mesh for the density of states): 75 s on 16 vCPUs (AMD EPYC)."]}}